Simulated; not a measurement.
{"series": "Selective deposition: each precursor, with no inhibitor, on two surfaces. The first is bare Mo(110), and the second is bare amorphous HfO₂", "what_changes": "the precursor", "about": "These values are gathered from the members' own records, and the series may have further members that aren't given here. A pair of members is compared in the methods that have both. The methods disagree on it if two put it in opposite orders, each by more than any stated margin, and it's otherwise too close to tell if one is within that margin. Signs are counted likewise. A percentage is null where the mean size is within the margin. Agreement between methods doesn't show that they're right.", "quantities": [{"quantity": "log₁₀ of the precursor's uptake on the first surface over that on the second, at 250 °C", "methods_and_checks": ["Plane-wave PAW DFT, on periodic slabs. Learned potentials quenched any glass and proposed the poses and paths, and r²SCAN+rVV10 refined the lowest, so it gives the structures, bond lengths and charges. The other functionals' energies are single points on those structures, with hybrids only where the slab has a gap. A lower pose or path may exist, and only a few sorts of first reaction were searched. Rates are by transition-state theory, with the precursor at 10 Pa, and some vibrations only estimated. They can't exceed the collisions, so methods that reach that limit agree whatever their barriers. The precursor's uptake is how often an empty site gains it for at least a second. Where the bound molecule stays that long, every collision is assumed to count, less any that a calculated saddle before that state turns back. Otherwise it's the collisions times the chance of its likeliest reaction that leaves its central atom there. It has a range where a product can fall back or carry that atom off, or where the whole molecule, if it ignored its neighbours, would fill most sites but leaves within a second, as the further step that uses that state up takes a second or no time. Where r²SCAN+rVV10 has a by-product leave within that second, its calculated exit is the further step, and gives no range. A method that gives a member such a range has no value for it, so the tallies leave it out, and can overstate the agreement. An H that splits off on a metal is assumed not to return. rev-vdW-DF2 and optB88-vdW are close kin, so their agreement shows little. A star marks what is bound to the surface, and ·H a molecule or ligand that has taken up a hydrogen. This method's transition states missed our check against measurements: r²SCAN+rVV10 put 18 of 19, mostly of small molecules on silicon and metals, lower against the gas than experiments do, and was off by 0.38 eV on average (76% of their mean size, or 3.7 decades in a rate at 250 °C), and rev-vdW-DF2 by 0.30 eV (59%). A second check judged r²SCAN+rVV10's mean errors by pass marks that we fixed beforehand. Its measurements are mostly of small molecules, and its desorptions mostly of weakly bound ones, near 200 K. The 55 free-energy barriers to desorption from metals were 22% off, mostly too high, which passes, but is no better than guessing one value for all (rev-vdW-DF2 was 30% off, mostly too low, and misses). Without Au and Ag r²SCAN+rVV10's error is 32%, which would miss. The 31 on bare oxides and graphite were 18% off, which passes (rev-vdW-DF2 was 29% off, and misses). The 20 prefactors of desorption were 1.5 decades off, mostly too high, which only just passes, but is no better than guessing one value for all. The 16 free-energy barriers to a first reaction on metals were 26% off, mostly too low, which misses (rev-vdW-DF2 was 26% off, mostly too low, and misses). The 14 free-energy barriers to a layer's decomposition on metals were 51% off, mostly too high, which misses, and is no better than guessing one value for all (rev-vdW-DF2 was 50% off, and misses). The worst was four times too high, in a perfect layer that left its fragments no free site, and 3 more layers gave no value. The 10 chances that a precursor reacts at a collision were 4.2 decades off, too high in 8, which misses, and is no better than guessing one value for all (rev-vdW-DF2 was 4.0 decades off, too high in 8, and misses). About half of those references are our estimates from the dose that saturates a face, whereas the calculation is for its best site. The 12 chances that H₂ or CH₄ reacts at a collision with a metal were 1.6 decades off, too high in 12, which passes (rev-vdW-DF2 was 1.0 decades off, too high in 10, and passes). The 43 full layers' densities were 27% off, which misses. On metals the outcome was right for 42 of 43 molecules that react on heating, and 18 of 27 that leave whole, which misses. Another 5 of its slowest cases hadn't ended. No rate was checked for a precursor of Mo, Ru or Hf, on a native oxide, or for any precursor on a layer. Such calculations failed our test of whether they predict a measured selectivity. A kinetic rule, which we fixed beforehand, turned their energies into a call of growth on one surface, on the other, or with no selectivity. It was right for 22 of 50 published cases (44%), where always saying “no selectivity” is right for 25. Of the 25 selective cases it got 6 and had 3 backwards, and it called 9 of the other 25 selective. Where all the functionals agreed it was right for 19 of 38. On 24 further cases it got 11, as does that same guess. This tests the slabs, the energies and that rule together, and says nothing of any one energy's accuracy. The simpler comparisons of rates that are given here weren't tested themselves, and neither they nor the methods' agreement should be read as a forecast of whether or where a film grows. Each surface is one small, ideal patch, which is taken to stay as it is. A rate is that of the most reactive site that was found, however scarce, so a face with few such sites can seem as reactive as one with many. Steps, grain boundaries, dirt, later reactions, the precursor's decomposition in the gas and the growth of nuclei are left out, so a ratio of first steps' rates isn't a film's selectivity."], "members": [{"member": "Mo(CO)₆ [hexacarbonylmolybdenum]", "note": "By r²SCAN+rVV10, on Mo(110) the precursor binds by 5.4 eV and stays, and is assumed to be taken up at every collision, which is an upper limit, as any barrier on its way in is left out. On Mo(110) its bound state already has a bond far longer than in the gas, and so is partly reacted. On bare HfO₂ the precursor is taken up by reacting (Mo(CO)₆ → Mo(CO)₅* + CO), at about 10^1 s⁻¹, or at about 10^4 s⁻¹ if the product of another path (Mo(CO)₆ → MoC₆O₆*, with new covalent bonds), which can fall back, is used up at once. Its calculated uptake is left undecided between the two by r²SCAN+rVV10 and optB88-vdW, but at least tenfold faster on Mo(110) by rev-vdW-DF2. It's over 1 s⁻¹ on both by r²SCAN+rVV10 and optB88-vdW. Its binding on Mo(110) has these doubts. The bound molecule has a bond far longer than in the gas (Mo–C, by 22%), so it's only loosely called whole. Its binding on bare HfO₂ has these doubts. D3's coefficients for Mo switch near these structures, by a step of about 0.09 eV for each such atom, so HSE06-D3(BJ)'s values are less sure."}, {"member": "MoCl₅ [molybdenum pentachloride]", "note": "By r²SCAN+rVV10, on Mo(110) the precursor binds by 6.8 eV and stays, and is assumed to be taken up at every collision, which is an upper limit, as any barrier on its way in is left out. On bare HfO₂ the precursor binds by 3.4 eV and stays, and is assumed to be taken up at every collision, which is an upper limit, as any barrier on its way in is left out. Its calculated uptake is within tenfold on the two by all 3 methods. It's over 1 s⁻¹ on both by all 3 methods. Its binding on Mo(110) has these doubts. The search for poses also met a reacted state (MoCl₅ → MoCl₃* + Cl* + Cl*) at about -7.7 eV in r²SCAN+rVV10, below the bound molecule and every product on the surface that is given. No path to it is given, so the molecule may be held more firmly than these values and rates suggest.", "r²SCAN+rVV10": 0.0, "rev-vdW-DF2": 0.0, "optB88-vdW": 0.0}, {"member": "MoF₆ [molybdenum hexafluoride]", "note": "By r²SCAN+rVV10, on Mo(110) the precursor binds by 3.4 eV and stays, and is assumed to be taken up at every collision, which is an upper limit, as any barrier on its way in is left out. On bare HfO₂ the precursor binds by 3.1 eV and stays, and is assumed to be taken up at every collision, which is an upper limit, as any barrier on its way in is left out. On bare HfO₂ the face has to rearrange to reach its bound state. Its calculated uptake is within tenfold on the two by all 3 methods. It's over 1 s⁻¹ on both by all 3 methods. Its binding on bare HfO₂ has these doubts. The face has rearranged under the bound molecule, in that 3 of its Hf–O bonds parted. The binding includes that, and no barrier to it was searched for. The search for poses also met a reacted state (MoF₆ → MoF₅(O)* + F*, with what it took from the face in brackets) at about -3.9 eV in r²SCAN+rVV10, below the bound molecule and every product on the surface that is given. No path to it is given, so the molecule may be held more firmly than these values and rates suggest. D3's coefficients for Mo switch near these structures, by a step of about 0.09 eV for each such atom, so HSE06-D3(BJ)'s values are less sure.", "r²SCAN+rVV10": 0.0, "rev-vdW-DF2": 0.0, "optB88-vdW": 0.0}, {"member": "MoOCl₄ [tetrachlorooxomolybdenum]", "note": "By r²SCAN+rVV10, on Mo(110) the precursor is taken up by reacting (MoOCl₄ → MoOCl₃* + Cl*), at about 10^4 s⁻¹. On Mo(110) DFT didn't search for a barrier on the way to that path's start, so the rate may be too high. On bare HfO₂ the precursor binds by 2.9 eV and stays, and is assumed to be taken up at every collision, which is an upper limit, as any barrier on its way in is left out. On bare HfO₂ its bound state already has a bond far longer than in the gas, and so is partly reacted. Its calculated uptake is within tenfold on the two by all 3 methods. It's over 1 s⁻¹ on both by all 3 methods. Its binding on Mo(110) has these doubts. No bound state of the whole molecule was found. The search for poses also met a reacted state (MoOCl₄ → MoOCl* + Cl* + Cl* + Cl*) at about -8.4 eV in r²SCAN+rVV10, below the bound molecule and every product on the surface that is given. No path to it is given, so the molecule may be held more firmly than these values and rates suggest. Its reaction on Mo(110) has these doubts. Its binding on bare HfO₂ has these doubts. The bound molecule has a bond far longer than in the gas (Mo–Cl, by 24%), so it's only loosely called whole. D3's coefficients for Mo switch near these structures, by a step of about 0.10 eV for each such atom, so HSE06-D3(BJ)'s values are less sure.", "r²SCAN+rVV10": 0.0, "rev-vdW-DF2": 0.0, "optB88-vdW": 0.0}, {"member": "MoO₂Cl₂ [dichlorodioxomolybdenum]", "note": "By r²SCAN+rVV10, on Mo(110) the precursor binds by 5.1 eV and stays, and is assumed to be taken up at every collision, which is an upper limit, as any barrier on its way in is left out. On Mo(110) its bound state already has a bond far longer than in the gas, and so is partly reacted. On bare HfO₂ the precursor binds by 3.1 eV and stays, and is assumed to be taken up at every collision, which is an upper limit, as any barrier on its way in is left out. Its calculated uptake is within tenfold on the two by all 3 methods. It's over 1 s⁻¹ on both by all 3 methods. Its binding on Mo(110) has these doubts. The bound molecule has a bond far longer than in the gas (Mo–Cl, by 27%), so it's only loosely called whole. The single point of the bound molecule has a force of 0.18 eV/Å, where the run that made its structure had 0.02. That run had no spin, and the single point has moments.", "r²SCAN+rVV10": 0.0, "rev-vdW-DF2": 0.0, "optB88-vdW": 0.0}]}, {"quantity": "the precursor's binding energy on the first clean surface less that on the second, in eV, which is negative where the first binds it more strongly"}]}